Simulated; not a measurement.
{"film": "amorphous Zn₂SiO₄", "guest": "In", "method": "Plane-wave PAW DFT in our DFT code, at Γ, in fixed periodic cells with one added atom of the guest. Many starts were proposed by a learned potential, and r²SCAN found every structure here, with a cutoff of 330 eV, coarse grids and a held total spin. Energies are single points at those structures, with a free spin and the program's search for lower electronic states, in r²SCAN, r²SCAN+rVV10 and PBEsol at 570 eV, and in HSE06 and DD-PBE0 at 510 eV. (The cutoffs are smooth, and the program's warnings quote their upper ends, 10% higher.) Another method may prefer another site, spin or path than r²SCAN's. DD-PBE0 is PBE0 with 1/ε∞ of exact exchange, here 0.32. A full shell with a wide gap was tested for a magnetic state only in r²SCAN. There is no spin–orbit coupling, and no thermal or zero-point term. A cell's highest filled and lowest empty Kohn–Sham levels are given where they lie at the guest, shifted for its images, which can put them outside the gap.", "cells": "The film is modelled by 5 periodic cells, with no surface, which were chosen from 8 for a low energy and a wide gap. They were quenched from the melt, with springs to keep hot anions from pairing: 5 by the learned potential NEP89, under 1 GPa, at a median of about 8 K/ps. The learned potential PET-MAD-S 1.6 then annealed each briefly and kept whichever of 320 or more local disturbances lowered it, and r²SCAN+rVV10 relaxed it to zero stress. This record uses 2 of them.", "check_against_measurements": "We found no measured energy of solution or charge level to check these against. Ten ions' bonds in silica, two silicate glasses and As₂Se₃ were a mean of 3.7% from those in X-ray absorption, and mostly too long, which missed our mark of 3%. The measured ions have compensating charges nearby, which these lack, and six are in a glass of another composition.", "known_errors": "Cells scatter by a median 0.14 eV, and in 10 trials another seed's first search moved the stablest energy by a mean of 0.15 eV (each about 6% of a typical one), and at worst by 0.65 eV. In cells four times as large, 9 energies at charge +1 moved by a mean of 0.02 eV (about 1%), 16 at +2 by 0.10 eV (2%), and 10 at higher charges by 0.25 eV (5%), and at worst by 0.53 eV. About a tenth of charged sites have a potential that is centred away from the guest, and can be further off. VASP's r²SCAN, at the same structures, differed from 21 energies of solution by a mean of 0.04 eV (1.5%). A search twice as hard found a site over 0.1 eV lower for 16 of 81 charges, and ended that much higher for 3. Real films have rarer and deeper sites, and other defects, than a few small cells do, and their density may differ.", "film_alone": {"atoms_in_a_cell": {"O": 64, "Si": 16, "Zn": 32}, "density_g_per_cm3": 4.56, "r²SCAN_permittivity_at_Γ_as_a_median_of_three_cells": {"static": 9.92, "optical": 3.15}, "gap_at_Γ_eV": {"r²SCAN": 2.85, "r²SCAN+rVV10": 2.79, "PBEsol": 2.27, "HSE06": 4.15, "DD-PBE0": 5.62}}, "definitions": "An energy of solution is that of moving one atom from its own crystal (tetragonal In, relaxed in each semilocal method on a dense mesh), or from the vacuum, to the lowest site found in a cell. Any electrons go to or from the middle of that method's gap. A real contact sets another Fermi level, and each eV higher adds the charge × 1 eV, so a negative energy needn't mean that the metal dissolves. A charge is the whole cell's, and needn't be the guest's oxidation state. Its images are corrected by Kumagai and Oba's scheme. Charges from 0 to +3 were tried. A learned potential relaxed over 100 starts in a cell, in its voids and its bonds, and at each charge r²SCAN relaxed the lowest few and some others. In cell 1 r²SCAN also started from low sites found there for Mo, Ni and Rh. In cell 2 r²SCAN also started from low sites found there for Pt, Ir and Au. The guest replaces no atom, so a slow reaction with the film could end lower. A charge has values only if r²SCAN leaves no loose electron, hole or spin in the film in at least half of the cells, though the film's own bonds may take up or give a pair of electrons. A level under 0 or over the gap lies in a band. Two of the film's atoms count as bonded up to 0.33 Å over their covalent radii's sum, unless both are Si, Ge, B or P and they share two or more N, O or C neighbours. A bond is listed as broken or made only if their distance also changes by over 0.5 Å, and a metal's contacts with metals, Si or Ge aren't listed.", "references'_moments_μB": {"the_free_atom": 1.0}, "methods_agree_on": {"the_sign_from_its_crystal": true, "the_sign_from_the_free_atom": true}, "doubts": ["Some of these results are doubtful; see the notes after them."], "notes_on_the_results": {"doubts": ["At charge +1 in cell 2, in r²SCAN, r²SCAN+rVV10, PBEsol, HSE06 and DD-PBE0, an electron lies in the film, away from the guest.", "At charge +1 in cell 2, the program questions the state or energy in HSE06 and DD-PBE0 (gap_may_close).", "At charge +1, the cells' sites rank quite differently in PBEsol and DD-PBE0 than in r²SCAN, so the mean there is probably too high, and its levels unsure."]}, "run_times": ["the guest's starting places, by geometry alone, 2 runs: 12 s each on 4 vCPUs (Intel Xeon).", "relaxations with a learned potential, and not DFT, 16 runs (113 atoms): 5 to 28 s each on one shared H100.", "relaxations at each charge, in r²SCAN at the searches' cutoff, in our DFT code, 2 runs (113 atoms): 1,795 to 1,930 s each on 8 vCPUs (AMD EPYC 9755).", "relaxations at each charge, in r²SCAN at the searches' cutoff, in our DFT code, 7 runs (113 atoms): 31 to 280 s each on 4 vCPUs (AMD EPYC 9755).", "relaxations of the film with the guest taken out, in r²SCAN at the searches' cutoff, in our DFT code, 5 runs (112 atoms): 219 to 524 s each on 4 vCPUs (AMD EPYC 9755).", "single points in r²SCAN, with the search for lower states, in our DFT code, 5 runs (112 atoms): 61 to 148 s each on 8 vCPUs (AMD EPYC 9755).", "single points in r²SCAN, then r²SCAN+rVV10, then PBEsol, with the search for lower states, in our DFT code, 6 runs (112 to 113 atoms): 65 to 178 s each on 8 vCPUs (AMD EPYC, AMD EPYC 9755, Intel Xeon).", "single points in HSE06, then DD-PBE0, with the search for lower states, in our DFT code, 2 runs (112 atoms): 13 to 15 s each on one H200.", "single points in HSE06, then DD-PBE0, with the search for lower states, in our DFT code, 2 runs (113 atoms): 14 to 15 s each on one H100.", "single points in HSE06, then DD-PBE0, with the search for lower states, in our DFT code, 2 runs (113 atoms): 268 to 869 s each on 16 vCPUs (AMD EPYC 9755).", "the free atom in r²SCAN, in our DFT code (1 atoms): 252 s on 8 vCPUs (AMD EPYC).", "the free atom in r²SCAN+rVV10, in our DFT code (1 atoms): 210 s on 8 vCPUs (AMD EPYC).", "the free atom in PBEsol, in our DFT code (1 atoms): 164 s on 8 vCPUs (AMD EPYC).", "the free atom in HSE06, in our DFT code (1 atoms): 143 s on 8 vCPUs (AMD EPYC).", "the free atom in DD-PBE0, in our DFT code (1 atoms): 578 s on 8 vCPUs (Intel Xeon).", "the guest's own crystal, relaxed in r²SCAN, in our DFT code (1 atoms): 46 s on 8 vCPUs (AMD EPYC).", "the guest's own crystal, relaxed in r²SCAN+rVV10, in our DFT code (1 atoms): 32 s on 8 vCPUs (AMD EPYC).", "the guest's own crystal, relaxed in PBEsol, in our DFT code (1 atoms): 26 s on 8 vCPUs (AMD EPYC)."]}